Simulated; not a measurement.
{"formula": "PS5Cl", "space_group": "P1", "property": "effective masses", "method": {"name": "r²SCAN+rVV10 without spin–orbit coupling or phonons, as the bare bands' conductivity masses, averaged over each edge's carriers at 300 K", "program": "The DFT code and BoltzTraP2 26.3.1", "known_error": "In our tests against HSE06 with spin–orbit coupling, r²SCAN's mean masses were 8% off for the electrons of 12 semiconductors and 13% off for the holes of nine, which were mostly too light."}, "notes": ["A carrier's mass is the harmonic mean over directions.", "The distance to the next band is the least at one k-point, among the states within 0.1 eV of the edge.", "Coordinates of k are in the reciprocal axes of the conventional cell.", "The remaining notes are on the crystal's structure and ground state.", "The gap in r²SCAN+rVV10 is typically 20 to 30% too narrow, by our tests."], "structure": {"cell": {"a": 5.402, "b": 6.107, "c": 6.75, "alpha": 102.29, "beta": 106.08, "gamma": 113.05}, "sites": [["P", "1a", 0, 0, 0], ["S", "1a", 0.1281, -0.0052, 0.7619], ["S", "1a", 0.2666, 0.0123, 0.3049], ["S", "1a", 0.3924, 0.5764, 0.6112], ["S", "1a", 0.5734, 0.3939, 0.4517], ["S", "1a", 0.6101, 0.6705, 0.9425], ["Cl", "1a", 0.925, 0.3029, 0.087]], "relaxed_in": "r²SCAN+rVV10", "starting_structure": "a calculated one from the Alexandria database"}, "values": {"electron_mass_mₑ": 1.3, "electron_masses_by_direction_mₑ": {"at 7° from [011]": 0.82, "at 16° from [101]": 1.7, "at 14° from [110]": 2.0}, "electron_density_of_states_mass_mₑ": 2.2, "effective_density_of_conduction_states_at_300_K_per_cm3": 8.4e+19, "conduction_bottom_at": "near k = (0.14, −0.54, 0.23)", "distance_to_the_next_conduction_band_eV": 0.59, "hole_mass_mₑ": 2.1, "hole_masses_by_direction_mₑ": {"at 12° from c": 1.1, "at 22° from [111]": 2.9, "at 11° from [1−10]": 9.2}, "hole_density_of_states_mass_mₑ": 3.3, "effective_density_of_valence_states_at_300_K_per_cm3": 1.5e+20, "valence_top_at": "zone-boundary point k = (0.5, 0, 0)", "distance_to_the_next_valence_band_eV": 0.24}, "ground_state": {"method": "r²SCAN+rVV10", "program": "dft", "energy_above_hull_meV_per_atom": 30, "magnetic_order": "none"}, "run_times": {"this_property": ["r²SCAN+rVV10 single point with band energies, 5 runs (7 atoms, 60 k-points): from 8 s (bands at 148 k-points) to 13 s (bands at 320 k-points) on 16 vCPUs (Intel Xeon), summing to 49 s.", "r²SCAN+rVV10 single point with band energies (7 atoms, 60 k-points, bands at 1 k-point): 6 s on 4 vCPUs (Intel Xeon).", "BoltzTraP2, band interpolation and Boltzmann transport (7 atoms, 4 bands, 668 irreducible k-points): 12 s on 4 vCPUs (AMD EPYC).", "Together these used 14 vCPU-minutes."]}}